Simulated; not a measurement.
{"material": "amorphous Ge₀.₈Sc₀.₂O₁.₉ on GaN", "family": "amorphous insulators on GaN and silicon carbide", "design": {"channel": "GaN", "host": "Ge", "guest": "Sc", "share": 0.2, "nitrogen": 0}, "what": "one periodic stack of amorphous Ge₀.₈Sc₀.₂O₁.₉ and GaN(0001), with two interfaces", "formula": "Ga120Sc8Ge32H18N120O85", "method": "Quenched from the melt with the learned potential PET-MAD, and partly relaxed in r²SCAN with the channel's inner planes held. The barriers use this stack's line-up, HSE06 edges for the channel, and dielectric-dependent PBE0 edges for the vibrating glass. The channel is two mirrored halves, whose backs are capped with hydrogen and face each other across a gap.", "check_against_measurements": {"summary": "Barriers for holes were compared with 18 photoemission values from three groups, mostly of simple oxides on GaN. A change of insulator within one group's values was 0.63 eV off, against 1.03 eV for predicting no change, but among the metal oxides alone it was hardly better than predicting no change. Barriers for electrons failed the same check (1.6 eV off, no better than no change), and oxynitrides, the interface's own dipole and the other properties are unchecked.", "properties": {"barrier for holes": {"bar": "missed, with an error in a change of 0.63 eV, where 0.5 was allowed and predicting no change gives 1.03", "least_change_taken_as_resolved": "0.65 eV"}}, "failed": {"barrier for electrons": "an error in a change of 1.63 eV, against a bar of 0.50 and 1.60 for predicting no change"}}, "known_limit": "Against 12 measured cases on GaN and SiC, ten of this method's conduction edges were within about 0.8 eV, as often high as low. MgO's was about 3 eV too low, and that of an oxide of Al and Ti 1.5 eV too high. So a change in the barrier for electrons between insulators was no better than predicting none.", "caveats": ["By our own rule, a cell is partly crystallised if its cations' strongest Bragg peak is over half a perfect crystal's. Glassy ones have 0.15 to 0.4 of it, and some lie between.", "The hybrid's gaps of these glasses can miss those of real films by about 2 eV either way. Silica's is 9.9 eV against a measured 8.9 (Afanas'ev and Stesmans, 2000), and MgO's barriers on GaN are 2.3 eV for holes and 0.1 for electrons, against a measured 1.2 and 2.8 (Supardan and colleagues, 2019)."], "quench_ps": 14.1, "partly_crystallised": false, "strongest_bragg_peak_of_the_cations": 0.206, "barriers_ev": {"electrons": 0.991, "holes": 2.137}, "r2scan_gap_at_one_k_point_ev": 1.654, "largest_force_left_ev_angstrom": 0.076, "structure_from_learned_potential": {"lattice_angstrom": [[9.567, 5.524, 0.0], [-9.567, 5.524, 0.0], [0.0, 0.0, 48.372]], "sites_fractional": [["Ga", 0.9956, 0.4978, 0.5757], ["Ga", 0.1671, 0.8338, 0.5809], ["Ga", 0.997, 0.9963, 0.5795], ["Ga", 0.1703, 0.3414, 0.582], ["Ga", 0.3367, 0.6706, 0.5788], ["Ga", 0.3319, 0.1764, 0.5817], ["Ga", 0.509, 0.5022, 0.5765], ["Ga", 0.667, 0.8347, 0.5784], ["Ga", 0.5063, 0.0048, 0.5805], ["Ga", 0.6658, 0.3363, 0.5844], ["Ga", 0.8245, 0.6541, 0.5783], ["Ga", 0.8385, 0.1664, 0.5803], ["N", 0.1681, 0.6685, 0.5664], ["N", 0.3365, 0.0074, 0.5693], ["N", 0.1631, 0.1684, 0.5674], ["N", 0.3396, 0.5025, 0.5673], ["N", 0.5012, 0.8385, 0.5657], ["N", 0.5016, 0.3326, 0.5671], ["N", 0.6677, 0.6703, 0.5648], ["N", 0.8333, 0.9991, 0.566], ["N", 0.6724, 0.1714, 0.5682], ["N", 0.8277, 0.4924, 0.5645], ["N", 0.9957, 0.8265, 0.5677], ["N", 0.003, 0.3325, 0.5661], ["Ga", 0.1671, 0.6676, 0.5262], ["Ga", 0.3344, 0.0016, 0.5275], ["Ga", 0.1665, 0.1675, 0.527], ["Ga", 0.3332, 0.4997, 0.5264], ["Ga", 0.5004, 0.8346, 0.526], ["Ga", 0.501, 0.3322, 0.5265], ["Ga", 0.667, 0.6677, 0.5251], ["Ga", 0.8336, 0.0004, 0.5261], ["Ga", 0.6681, 0.1683, 0.5275], ["Ga", 0.8312, 0.4981, 0.5254], ["Ga", 0.9994, 0.8323, 0.5268], ["Ga", 0.0002, 0.3321, 0.5262], ["N", 0.0, 0.5, 0.5131], ["N", 0.1667, 0.8333, 0.5131], ["N", 0.0, 0.0, 0.5131], ["N", 0.1667, 0.3333, 0.5131], ["N", 0.3333, 0.6667, 0.5131], ["N", 0.3333, 0.1667, 0.5131], ["N", 0.5, 0.5, 0.5131], ["N", 0.6667, 0.8333, 0.5131], ["N", 0.5, 0.0, 0.5131], ["N", 0.6667, 0.3333, 0.5131], ["N", 0.8333, 0.6667, 0.5131], ["N", 0.8333, 0.1667, 0.5131], ["Ga", 0.0, 0.5, 0.4727], ["Ga", 0.1667, 0.8333, 0.4727], ["Ga", 0.0, 0.0, 0.4727], ["Ga", 0.1667, 0.3333, 0.4727], ["Ga", 0.3333, 0.6667, 0.4727], ["Ga", 0.3333, 0.1667, 0.4727], ["Ga", 0.5, 0.5, 0.4727], ["Ga", 0.6667, 0.8333, 0.4727], ["Ga", 0.5, 0.0, 0.4727], ["Ga", 0.6667, 0.3333, 0.4727], ["Ga", 0.8333, 0.6667, 0.4727], ["Ga", 0.8333, 0.1667, 0.4727], ["N", 0.1667, 0.6667, 0.4594], ["N", 0.3333, 1.0, 0.4594], ["N", 0.1667, 0.1667, 0.4594], ["N", 0.3333, 0.5, 0.4594], ["N", 0.5, 0.8333, 0.4594], ["N", 0.5, 0.3333, 0.4594], ["N", 0.6667, 0.6667, 0.4594], ["N", 0.8333, 1.0, 0.4594], ["N", 0.6667, 0.1667, 0.4594], ["N", 0.8333, 0.5, 0.4594], ["N", 0.0, 0.8333, 0.4594], ["N", 1.0, 0.3333, 0.4594], ["Ga", 0.1667, 0.6667, 0.419], ["Ga", 0.3333, 1.0, 0.419], ["Ga", 0.1667, 0.1667, 0.419], ["Ga", 0.3333, 0.5, 0.419], ["Ga", 0.5, 0.8333, 0.419], ["Ga", 0.5, 0.3333, 0.419], ["Ga", 0.6667, 0.6667, 0.419], ["Ga", 0.8333, 1.0, 0.419], ["Ga", 0.6667, 0.1667, 0.419], ["Ga", 0.8333, 0.5, 0.419], ["Ga", 0.0, 0.8333, 0.419], ["Ga", 1.0, 0.3333, 0.419], ["N", 0.0, 0.5, 0.4057], ["N", 0.1667, 0.8333, 0.4057], ["N", 0.0, 0.0, 0.4057], ["N", 0.1667, 0.3333, 0.4057], ["N", 0.3333, 0.6667, 0.4057], ["N", 0.3333, 0.1667, 0.4057], ["N", 0.5, 0.5, 0.4057], ["N", 0.6667, 0.8333, 0.4057], ["N", 0.5, 0.0, 0.4057], ["N", 0.6667, 0.3333, 0.4057], ["N", 0.8333, 0.6667, 0.4057], ["N", 0.8333, 0.1667, 0.4057], ["Ga", 0.0, 0.5, 0.3653], ["Ga", 0.1667, 0.8333, 0.3653], ["Ga", 0.0, 0.0, 0.3653], ["Ga", 0.1667, 0.3333, 0.3653], ["Ga", 0.3333, 0.6667, 0.3653], ["Ga", 0.3333, 0.1667, 0.3653], ["Ga", 0.5, 0.5, 0.3653], ["Ga", 0.6667, 0.8333, 0.3653], ["Ga", 0.5, 0.0, 0.3653], ["Ga", 0.6667, 0.3333, 0.3653], ["Ga", 0.8333, 0.6667, 0.3653], ["Ga", 0.8333, 0.1667, 0.3653], ["N", 0.1667, 0.6667, 0.352], ["N", 0.3333, 1.0, 0.352], ["N", 0.1667, 0.1667, 0.352], ["N", 0.3333, 0.5, 0.352], ["N", 0.5, 0.8333, 0.352], ["N", 0.5, 0.3333, 0.352], ["N", 0.6667, 0.6667, 0.352], ["N", 0.8333, 1.0, 0.352], ["N", 0.6667, 0.1667, 0.352], ["N", 0.8333, 0.5, 0.352], ["N", 0.0, 0.8333, 0.352], ["N", 1.0, 0.3333, 0.352], ["H", 0.3333, 1.0, 0.331], ["H", 0.1667, 0.1667, 0.331], ["H", 0.3333, 0.5, 0.331], ["H", 0.5, 0.8333, 0.331], ["H", 0.6667, 0.6667, 0.331], ["H", 0.6667, 0.1667, 0.331], ["H", 0.8333, 0.5, 0.331], ["H", 0.0, 0.8333, 0.331], ["H", 1.0, 0.3333, 0.331], ["Ga", 0.999, 0.4943, 0.002], ["Ga", 0.1639, 0.8277, 0.9978], ["Ga", 0.9897, 0.9944, 0.9985], ["Ga", 0.1728, 0.3354, 0.999], ["Ga", 0.3302, 0.6667, 0.0021], ["Ga", 0.3326, 0.161, 0.9977], ["Ga", 0.503, 0.498, 0.0001], ["Ga", 0.6613, 0.8305, 0.0008], ["Ga", 0.502, 0.001, 0.0002], ["Ga", 0.6674, 0.3291, 0.0013], ["Ga", 0.8344, 0.6652, 0.9989], ["Ga", 0.8322, 0.1601, 0.0009], ["N", 0.1622, 0.6649, 0.0141], ["N", 0.3298, 0.9938, 0.0121], ["N", 0.1642, 0.1618, 0.011], ["N", 0.337, 0.5012, 0.0134], ["N", 0.4976, 0.8337, 0.0144], ["N", 0.4975, 0.3278, 0.0133], ["N", 0.6695, 0.6666, 0.013], ["N", 0.8274, 0.9948, 0.0146], ["N", 0.6687, 0.1645, 0.0144], ["N", 0.8329, 0.4989, 0.0133], ["N", 0.0004, 0.832, 0.012], ["N", 0.0017, 0.3271, 0.0131], ["Ga", 0.1662, 0.6677, 0.0539], ["Ga", 0.3326, 0.999, 0.0528], ["Ga", 0.1664, 0.1655, 0.0523], ["Ga", 0.334, 0.5001, 0.0536], ["Ga", 0.5002, 0.834, 0.054], ["Ga", 0.4992, 0.3321, 0.0534], ["Ga", 0.6675, 0.6668, 0.0534], ["Ga", 0.8328, 0.9992, 0.054], ["Ga", 0.6669, 0.1659, 0.0541], ["Ga", 0.833, 0.5001, 0.0536], ["Ga", 0.0005, 0.8333, 0.0527], ["Ga", 0.0004, 0.3319, 0.0536], ["N", 0.0, 0.5, 0.0669], ["N", 0.1667, 0.8333, 0.0669], ["N", 0.0, 0.0, 0.0669], ["N", 0.1667, 0.3333, 0.0669], ["N", 0.3333, 0.6667, 0.0669], ["N", 0.3333, 0.1667, 0.0669], ["N", 0.5, 0.5, 0.0669], ["N", 0.6667, 0.8333, 0.0669], ["N", 0.5, 0.0, 0.0669], ["N", 0.6667, 0.3333, 0.0669], ["N", 0.8333, 0.6667, 0.0669], ["N", 0.8333, 0.1667, 0.0669], ["Ga", 0.0, 0.5, 0.1074], ["Ga", 0.1667, 0.8333, 0.1074], ["Ga", 0.0, 0.0, 0.1074], ["Ga", 0.1667, 0.3333, 0.1074], ["Ga", 0.3333, 0.6667, 0.1074], ["Ga", 0.3333, 0.1667, 0.1074], ["Ga", 0.5, 0.5, 0.1074], ["Ga", 0.6667, 0.8333, 0.1074], ["Ga", 0.5, 0.0, 0.1074], ["Ga", 0.6667, 0.3333, 0.1074], ["Ga", 0.8333, 0.6667, 0.1074], ["Ga", 0.8333, 0.1667, 0.1074], ["N", 0.1667, 0.6667, 0.1206], ["N", 0.3333, 1.0, 0.1206], ["N", 0.1667, 0.1667, 0.1206], ["N", 0.3333, 0.5, 0.1206], ["N", 0.5, 0.8333, 0.1206], ["N", 0.5, 0.3333, 0.1206], ["N", 0.6667, 0.6667, 0.1206], ["N", 0.8333, 1.0, 0.1206], ["N", 0.6667, 0.1667, 0.1206], ["N", 0.8333, 0.5, 0.1206], ["N", 0.0, 0.8333, 0.1206], ["N", 1.0, 0.3333, 0.1206], ["Ga", 0.1667, 0.6667, 0.1611], ["Ga", 0.3333, 1.0, 0.1611], ["Ga", 0.1667, 0.1667, 0.1611], ["Ga", 0.3333, 0.5, 0.1611], ["Ga", 0.5, 0.8333, 0.1611], ["Ga", 0.5, 0.3333, 0.1611], ["Ga", 0.6667, 0.6667, 0.1611], ["Ga", 0.8333, 1.0, 0.1611], ["Ga", 0.6667, 0.1667, 0.1611], ["Ga", 0.8333, 0.5, 0.1611], ["Ga", 0.0, 0.8333, 0.1611], ["Ga", 1.0, 0.3333, 0.1611], ["N", 0.0, 0.5, 0.1743], ["N", 0.1667, 0.8333, 0.1743], ["N", 0.0, 0.0, 0.1743], ["N", 0.1667, 0.3333, 0.1743], ["N", 0.3333, 0.6667, 0.1743], ["N", 0.3333, 0.1667, 0.1743], ["N", 0.5, 0.5, 0.1743], ["N", 0.6667, 0.8333, 0.1743], ["N", 0.5, 0.0, 0.1743], ["N", 0.6667, 0.3333, 0.1743], ["N", 0.8333, 0.6667, 0.1743], ["N", 0.8333, 0.1667, 0.1743], ["Ga", 0.0, 0.5, 0.2148], ["Ga", 0.1667, 0.8333, 0.2148], ["Ga", 0.0, 0.0, 0.2148], ["Ga", 0.1667, 0.3333, 0.2148], ["Ga", 0.3333, 0.6667, 0.2148], ["Ga", 0.3333, 0.1667, 0.2148], ["Ga", 0.5, 0.5, 0.2148], ["Ga", 0.6667, 0.8333, 0.2148], ["Ga", 0.5, 0.0, 0.2148], ["Ga", 0.6667, 0.3333, 0.2148], ["Ga", 0.8333, 0.6667, 0.2148], ["Ga", 0.8333, 0.1667, 0.2148], ["N", 0.1667, 0.6667, 0.228], ["N", 0.3333, 1.0, 0.228], ["N", 0.1667, 0.1667, 0.228], ["N", 0.3333, 0.5, 0.228], ["N", 0.5, 0.8333, 0.228], ["N", 0.5, 0.3333, 0.228], ["N", 0.6667, 0.6667, 0.228], ["N", 0.8333, 1.0, 0.228], ["N", 0.6667, 0.1667, 0.228], ["N", 0.8333, 0.5, 0.228], ["N", 0.0, 0.8333, 0.228], ["N", 1.0, 0.3333, 0.228], ["H", 0.3333, 1.0, 0.2491], ["H", 0.1667, 0.1667, 0.2491], ["H", 0.3333, 0.5, 0.2491], ["H", 0.5, 0.8333, 0.2491], ["H", 0.6667, 0.6667, 0.2491], ["H", 0.6667, 0.1667, 0.2491], ["H", 0.8333, 0.5, 0.2491], ["H", 0.0, 0.8333, 0.2491], ["H", 1.0, 0.3333, 0.2491], ["O", 0.274, 0.6018, 0.8542], ["O", 0.9137, 0.9462, 0.964], ["O", 0.5959, 0.7574, 0.7665], ["O", 0.4369, 0.0113, 0.6641], ["Sc", 0.5171, 0.3286, 0.9416], ["O", 0.0173, 0.9934, 0.8693], ["Ge", 0.5094, 0.8072, 0.6318], ["Ge", 0.8984, 0.0219, 0.7007], ["O", 0.5133, 0.6877, 0.8204], ["O", 0.9142, 0.3915, 0.8664], ["O", 0.4402, 0.6094, 0.9265], ["O", 0.9622, 0.497, 0.6128], ["O", 0.9729, 0.5806, 0.9169], ["O", 0.1301, 0.6369, 0.6552], ["Ge", 0.791, 0.2263, 0.8515], ["O", 0.0844, 0.4691, 0.7561], ["Ge", 0.269, 0.2618, 0.6474], ["Ge", 0.3102, 0.0259, 0.6824], ["O", 0.9916, 0.9906, 0.6173], ["O", 0.8556, 0.1562, 0.6183], ["O", 0.144, 0.45, 0.9146], ["O", 0.7734, 0.4515, 0.6611], ["O", 0.3341, 0.1827, 0.6686], ["Ge", 0.0542, 0.9912, 0.9051], ["Sc", 0.6676, 0.6522, 0.9348], ["O", 0.8878, 0.4135, 0.7098], ["O", 0.3418, 0.3442, 0.9128], ["Ge", 0.8299, 0.9944, 0.9377], ["Ge", 0.694, 0.7685, 0.7372], ["Sc", 0.4844, 0.6011, 0.6808], ["O", 0.5847, 0.6409, 0.7151], ["O", 0.869, 0.2013, 0.7711], ["O", 0.5467, 0.9829, 0.6196], ["Ge", 0.9212, 0.0684, 0.6372], ["O", 0.1696, 0.4114, 0.6179], ["O", 0.6567, 0.4847, 0.9134], ["Ge", 0.0386, 0.3295, 0.7804], ["O", 0.744, 0.8359, 0.9187], ["O", 0.3488, 0.6942, 0.6162], ["Ge", 0.059, 0.5184, 0.7227], ["Sc", 0.1008, 0.8765, 0.725], ["O", 0.8118, 0.1317, 0.9622], ["O", 0.8086, 0.8007, 0.8054], ["O", 0.147, 0.2557, 0.7742], ["O", 0.9875, 0.0958, 0.9179], ["O", 0.4434, 0.0623, 0.8259], ["O", 0.6763, 0.3091, 0.9637], ["O", 0.2961, 0.0161, 0.7179], ["Ge", 0.4611, 0.7646, 0.9445], ["O", 0.9958, 0.2071, 0.7067], ["O", 0.2138, 0.3512, 0.9619], ["O", 0.8326, 0.7374, 0.7476], ["O", 0.5808, 0.2408, 0.6187], ["Sc", 0.1361, 0.6606, 0.7803], ["O", 0.1522, 0.8277, 0.9577], ["Ge", 0.2834, 0.4459, 0.9325], ["O", 0.0922, 0.4583, 0.8065], ["Sc", 0.0991, 0.4314, 0.8489], ["Sc", 0.7601, 0.4031, 0.8968], ["O", 0.7569, 0.2519, 0.817], ["O", 0.7048, 0.5314, 0.6072], ["O", 0.6139, 0.7998, 0.9632], ["Ge", 0.4007, 0.0298, 0.791], ["O", 0.4304, 0.8559, 0.9184], ["O", 0.6511, 0.2733, 0.8638], ["O", 0.9676, 0.81, 0.9119], ["Ge", 0.1653, 0.1137, 0.7855], ["O", 0.9931, 0.3654, 0.6611], ["O", 0.5603, 0.1896, 0.9198], ["O", 0.7096, 0.1826, 0.6688], ["O", 0.6939, 0.0377, 0.9195], ["O", 0.5534, 0.7983, 0.8756], ["O", 0.1834, 0.8635, 0.6181], ["O", 0.9111, 0.7223, 0.6424], ["O", 0.1906, 0.3045, 0.8613], ["O", 0.5633, 0.0914, 0.7738], ["O", 0.4953, 0.7698, 0.6662], ["O", 0.825, 0.9891, 0.667], ["O", 0.8362, 0.3092, 0.9222], ["Ge", 0.1123, 0.3338, 0.6835], ["O", 0.4764, 0.5175, 0.8648], ["Ge", 0.0023, 0.4482, 0.9318], ["O", 0.3148, 0.6863, 0.965], ["O", 0.5383, 0.4935, 0.9632], ["Ge", 0.3573, 0.3518, 0.8764], ["Ge", 0.0895, 0.4954, 0.633], ["O", 0.1488, 0.8681, 0.6765], ["Ge", 0.6516, 0.8055, 0.8005], ["O", 0.2885, 0.8526, 0.7843], ["Ge", 0.6779, 0.1632, 0.944], ["Ge", 0.9949, 0.7238, 0.9391], ["Ge", 0.0572, 0.1329, 0.8485], ["Ge", 0.572, 0.9525, 0.8903], ["O", 0.113, 0.0791, 0.8195], ["O", 0.0862, 0.1897, 0.6558], ["O", 0.2914, 0.4033, 0.6701], ["O", 0.9564, 0.2083, 0.8386], ["Ge", 0.7156, 0.1266, 0.7916], ["O", 0.9793, 0.6817, 0.79], ["O", 0.706, 0.0596, 0.865], ["O", 0.322, 0.2778, 0.6137], ["O", 0.0077, 0.9567, 0.7057], ["O", 0.0259, 0.4981, 0.9652], ["O", 0.0988, 0.6848, 0.734], ["Sc", 0.3579, 0.0076, 0.9321], ["Ge", 0.4768, 0.1374, 0.8586], ["Ge", 0.8347, 0.354, 0.6761], ["O", 0.6011, 0.5668, 0.6564], ["O", 0.1775, 0.4947, 0.7025], ["Ge", 0.7454, 0.5708, 0.6427], ["O", 0.0593, 0.9511, 0.7672], ["O", 0.332, 0.1382, 0.7801], ["Ge", 0.4505, 0.6584, 0.8547], ["O", 0.6518, 0.8082, 0.6158], ["O", 0.3621, 0.1553, 0.9602], ["O", 0.5201, 0.0153, 0.962], ["O", 0.2267, 0.0376, 0.9101], ["O", 0.377, 0.2183, 0.8626], ["Ge", 0.577, 0.1247, 0.6431], ["O", 0.6952, 0.976, 0.8072], ["Ge", 0.9139, 0.7874, 0.7805], ["O", 0.4394, 0.9979, 0.8805], ["O", 0.7603, 0.94, 0.7242], ["O", 0.8418, 0.6587, 0.9598], ["Ge", 0.0873, 0.767, 0.6461]]}, "structure_after_r2scan": {"lattice_angstrom": [[9.567, 5.524, 0.0], [-9.567, 5.524, 0.0], [0.0, 0.0, 48.372]], "sites_fractional": [["Ga", 0.9982, 0.5009, 0.5769], ["Ga", 0.1669, 0.8342, 0.5815], ["Ga", 0.997, 0.9962, 0.5796], ["Ga", 0.1724, 0.3432, 0.5823], ["Ga", 0.3339, 0.67, 0.5776], ["Ga", 0.3329, 0.1778, 0.5817], ["Ga", 0.5095, 0.5039, 0.5771], ["Ga", 0.6639, 0.8317, 0.5786], ["Ga", 0.5056, 0.0054, 0.5808], ["Ga", 0.6646, 0.33, 0.5829], ["Ga", 0.8256, 0.6568, 0.579], ["Ga", 0.8396, 0.1658, 0.5801], ["N", 0.1684, 0.6711, 0.5656], ["N", 0.3365, 0.0082, 0.5694], ["N", 0.1632, 0.1692, 0.5676], ["N", 0.3406, 0.504, 0.5671], ["N", 0.4992, 0.8382, 0.566], ["N", 0.5032, 0.3346, 0.5671], ["N", 0.6682, 0.6702, 0.5646], ["N", 0.8314, 0.9968, 0.5663], ["N", 0.6725, 0.1679, 0.5676], ["N", 0.8278, 0.4921, 0.5658], ["N", 0.9966, 0.8273, 0.5678], ["N", 0.0037, 0.3345, 0.5666], ["Ga", 0.1668, 0.668, 0.5258], ["Ga", 0.3341, 0.0014, 0.5275], ["Ga", 0.1661, 0.1674, 0.527], ["Ga", 0.3336, 0.4998, 0.5262], ["Ga", 0.5003, 0.8347, 0.526], ["Ga", 0.501, 0.3327, 0.5264], ["Ga", 0.6672, 0.6676, 0.5251], ["Ga", 0.8331, 0.9998, 0.5263], ["Ga", 0.668, 0.1673, 0.527], ["Ga", 0.8316, 0.4981, 0.526], ["Ga", 0.9995, 0.8322, 0.5269], ["Ga", 0.0005, 0.3328, 0.5265], ["N", 0.0, 0.5, 0.5131], ["N", 0.1667, 0.8333, 0.5131], ["N", 0.0, 0.0, 0.5131], ["N", 0.1667, 0.3333, 0.5131], ["N", 0.3333, 0.6667, 0.5131], ["N", 0.3333, 0.1667, 0.5131], ["N", 0.5, 0.5, 0.5131], ["N", 0.6667, 0.8333, 0.5131], ["N", 0.5, 0.0, 0.5131], ["N", 0.6667, 0.3333, 0.5131], ["N", 0.8333, 0.6667, 0.5131], ["N", 0.8333, 0.1667, 0.5131], ["Ga", 0.0, 0.5, 0.4727], ["Ga", 0.1667, 0.8333, 0.4727], ["Ga", 0.0, 0.0, 0.4727], ["Ga", 0.1667, 0.3333, 0.4727], ["Ga", 0.3333, 0.6667, 0.4727], ["Ga", 0.3333, 0.1667, 0.4727], ["Ga", 0.5, 0.5, 0.4727], ["Ga", 0.6667, 0.8333, 0.4727], ["Ga", 0.5, 0.0, 0.4727], ["Ga", 0.6667, 0.3333, 0.4727], ["Ga", 0.8333, 0.6667, 0.4727], ["Ga", 0.8333, 0.1667, 0.4727], ["N", 0.1667, 0.6667, 0.4594], ["N", 0.3333, 1.0, 0.4594], ["N", 0.1667, 0.1667, 0.4594], ["N", 0.3333, 0.5, 0.4594], ["N", 0.5, 0.8333, 0.4594], ["N", 0.5, 0.3333, 0.4594], ["N", 0.6667, 0.6667, 0.4594], ["N", 0.8333, 1.0, 0.4594], ["N", 0.6667, 0.1667, 0.4594], ["N", 0.8333, 0.5, 0.4594], ["N", 0.0, 0.8333, 0.4594], ["N", 1.0, 0.3333, 0.4594], ["Ga", 0.1667, 0.6667, 0.419], ["Ga", 0.3333, 1.0, 0.419], ["Ga", 0.1667, 0.1667, 0.419], ["Ga", 0.3333, 0.5, 0.419], ["Ga", 0.5, 0.8333, 0.419], ["Ga", 0.5, 0.3333, 0.419], ["Ga", 0.6667, 0.6667, 0.419], ["Ga", 0.8333, 1.0, 0.419], ["Ga", 0.6667, 0.1667, 0.419], ["Ga", 0.8333, 0.5, 0.419], ["Ga", 0.0, 0.8333, 0.419], ["Ga", 1.0, 0.3333, 0.419], ["N", 0.0, 0.5, 0.4057], ["N", 0.1667, 0.8333, 0.4057], ["N", 0.0, 0.0, 0.4057], ["N", 0.1667, 0.3333, 0.4057], ["N", 0.3333, 0.6667, 0.4057], ["N", 0.3333, 0.1667, 0.4057], ["N", 0.5, 0.5, 0.4057], ["N", 0.6667, 0.8333, 0.4057], ["N", 0.5, 0.0, 0.4057], ["N", 0.6667, 0.3333, 0.4057], ["N", 0.8333, 0.6667, 0.4057], ["N", 0.8333, 0.1667, 0.4057], ["Ga", 0.0, 0.5, 0.3653], ["Ga", 0.1667, 0.8333, 0.3653], ["Ga", 0.0, 0.0, 0.3653], ["Ga", 0.1667, 0.3333, 0.3653], ["Ga", 0.3333, 0.6667, 0.3653], ["Ga", 0.3333, 0.1667, 0.3653], ["Ga", 0.5, 0.5, 0.3653], ["Ga", 0.6667, 0.8333, 0.3653], ["Ga", 0.5, 0.0, 0.3653], ["Ga", 0.6667, 0.3333, 0.3653], ["Ga", 0.8333, 0.6667, 0.3653], ["Ga", 0.8333, 0.1667, 0.3653], ["N", 0.1667, 0.6667, 0.352], ["N", 0.3333, 1.0, 0.352], ["N", 0.1667, 0.1667, 0.352], ["N", 0.3333, 0.5, 0.352], ["N", 0.5, 0.8333, 0.352], ["N", 0.5, 0.3333, 0.352], ["N", 0.6667, 0.6667, 0.352], ["N", 0.8333, 1.0, 0.352], ["N", 0.6667, 0.1667, 0.352], ["N", 0.8333, 0.5, 0.352], ["N", 0.0, 0.8333, 0.352], ["N", 1.0, 0.3333, 0.352], ["H", 0.3333, 1.0, 0.331], ["H", 0.1667, 0.1667, 0.331], ["H", 0.3333, 0.5, 0.331], ["H", 0.5, 0.8333, 0.331], ["H", 0.6667, 0.6667, 0.331], ["H", 0.6667, 0.1667, 0.331], ["H", 0.8333, 0.5, 0.331], ["H", 0.0, 0.8333, 0.331], ["H", 1.0, 0.3333, 0.331], ["Ga", 0.9986, 0.4954, 0.0021], ["Ga", 0.1637, 0.8296, 0.9984], ["Ga", 0.9907, 0.9972, 0.9987], ["Ga", 0.1726, 0.3374, 0.9989], ["Ga", 0.3299, 0.6687, 0.0018], ["Ga", 0.3326, 0.163, 0.9984], ["Ga", 0.5025, 0.499, 0.0002], ["Ga", 0.6595, 0.8306, 0.0011], ["Ga", 0.5019, 0.002, 0.0007], ["Ga", 0.6668, 0.3303, 0.0013], ["Ga", 0.8343, 0.6672, 0.9992], ["Ga", 0.832, 0.1616, 0.0008], ["N", 0.1617, 0.6661, 0.0141], ["N", 0.33, 0.9953, 0.0124], ["N", 0.1645, 0.1644, 0.0113], ["N", 0.3369, 0.5032, 0.0133], ["N", 0.4971, 0.8347, 0.0146], ["N", 0.4981, 0.3296, 0.0135], ["N", 0.6692, 0.6675, 0.0131], ["N", 0.8268, 0.9956, 0.0143], ["N", 0.6689, 0.1661, 0.0144], ["N", 0.8327, 0.5004, 0.0132], ["N", 0.0003, 0.8341, 0.0122], ["N", 0.0015, 0.3281, 0.0131], ["Ga", 0.1663, 0.6677, 0.0539], ["Ga", 0.3325, 0.9991, 0.053], ["Ga", 0.1664, 0.1661, 0.0524], ["Ga", 0.334, 0.5003, 0.0535], ["Ga", 0.5, 0.834, 0.0542], ["Ga", 0.4993, 0.3324, 0.0535], ["Ga", 0.6674, 0.6669, 0.0534], ["Ga", 0.8326, 0.9994, 0.0539], ["Ga", 0.667, 0.1663, 0.0541], ["Ga", 0.833, 0.5005, 0.0536], ["Ga", 0.0003, 0.8336, 0.0528], ["Ga", 0.0005, 0.332, 0.0535], ["N", 0.0, 0.5, 0.0669], ["N", 0.1667, 0.8333, 0.0669], ["N", 0.0, 0.0, 0.0669], ["N", 0.1667, 0.3333, 0.0669], ["N", 0.3333, 0.6667, 0.0669], ["N", 0.3333, 0.1667, 0.0669], ["N", 0.5, 0.5, 0.0669], ["N", 0.6667, 0.8333, 0.0669], ["N", 0.5, 0.0, 0.0669], ["N", 0.6667, 0.3333, 0.0669], ["N", 0.8333, 0.6667, 0.0669], ["N", 0.8333, 0.1667, 0.0669], ["Ga", 0.0, 0.5, 0.1074], ["Ga", 0.1667, 0.8333, 0.1074], ["Ga", 0.0, 0.0, 0.1074], ["Ga", 0.1667, 0.3333, 0.1074], ["Ga", 0.3333, 0.6667, 0.1074], ["Ga", 0.3333, 0.1667, 0.1074], ["Ga", 0.5, 0.5, 0.1074], ["Ga", 0.6667, 0.8333, 0.1074], ["Ga", 0.5, 0.0, 0.1074], ["Ga", 0.6667, 0.3333, 0.1074], ["Ga", 0.8333, 0.6667, 0.1074], ["Ga", 0.8333, 0.1667, 0.1074], ["N", 0.1667, 0.6667, 0.1206], ["N", 0.3333, 1.0, 0.1206], ["N", 0.1667, 0.1667, 0.1206], ["N", 0.3333, 0.5, 0.1206], ["N", 0.5, 0.8333, 0.1206], ["N", 0.5, 0.3333, 0.1206], ["N", 0.6667, 0.6667, 0.1206], ["N", 0.8333, 1.0, 0.1206], ["N", 0.6667, 0.1667, 0.1206], ["N", 0.8333, 0.5, 0.1206], ["N", 0.0, 0.8333, 0.1206], ["N", 1.0, 0.3333, 0.1206], ["Ga", 0.1667, 0.6667, 0.1611], ["Ga", 0.3333, 1.0, 0.1611], ["Ga", 0.1667, 0.1667, 0.1611], ["Ga", 0.3333, 0.5, 0.1611], ["Ga", 0.5, 0.8333, 0.1611], ["Ga", 0.5, 0.3333, 0.1611], ["Ga", 0.6667, 0.6667, 0.1611], ["Ga", 0.8333, 1.0, 0.1611], ["Ga", 0.6667, 0.1667, 0.1611], ["Ga", 0.8333, 0.5, 0.1611], ["Ga", 0.0, 0.8333, 0.1611], ["Ga", 1.0, 0.3333, 0.1611], ["N", 0.0, 0.5, 0.1743], ["N", 0.1667, 0.8333, 0.1743], ["N", 0.0, 0.0, 0.1743], ["N", 0.1667, 0.3333, 0.1743], ["N", 0.3333, 0.6667, 0.1743], ["N", 0.3333, 0.1667, 0.1743], ["N", 0.5, 0.5, 0.1743], ["N", 0.6667, 0.8333, 0.1743], ["N", 0.5, 0.0, 0.1743], ["N", 0.6667, 0.3333, 0.1743], ["N", 0.8333, 0.6667, 0.1743], ["N", 0.8333, 0.1667, 0.1743], ["Ga", 0.0, 0.5, 0.2148], ["Ga", 0.1667, 0.8333, 0.2148], ["Ga", 0.0, 0.0, 0.2148], ["Ga", 0.1667, 0.3333, 0.2148], ["Ga", 0.3333, 0.6667, 0.2148], ["Ga", 0.3333, 0.1667, 0.2148], ["Ga", 0.5, 0.5, 0.2148], ["Ga", 0.6667, 0.8333, 0.2148], ["Ga", 0.5, 0.0, 0.2148], ["Ga", 0.6667, 0.3333, 0.2148], ["Ga", 0.8333, 0.6667, 0.2148], ["Ga", 0.8333, 0.1667, 0.2148], ["N", 0.1667, 0.6667, 0.228], ["N", 0.3333, 1.0, 0.228], ["N", 0.1667, 0.1667, 0.228], ["N", 0.3333, 0.5, 0.228], ["N", 0.5, 0.8333, 0.228], ["N", 0.5, 0.3333, 0.228], ["N", 0.6667, 0.6667, 0.228], ["N", 0.8333, 1.0, 0.228], ["N", 0.6667, 0.1667, 0.228], ["N", 0.8333, 0.5, 0.228], ["N", 0.0, 0.8333, 0.228], ["N", 1.0, 0.3333, 0.228], ["H", 0.3333, 1.0, 0.2491], ["H", 0.1667, 0.1667, 0.2491], ["H", 0.3333, 0.5, 0.2491], ["H", 0.5, 0.8333, 0.2491], ["H", 0.6667, 0.6667, 0.2491], ["H", 0.6667, 0.1667, 0.2491], ["H", 0.8333, 0.5, 0.2491], ["H", 0.0, 0.8333, 0.2491], ["H", 1.0, 0.3333, 0.2491], ["O", 0.2817, 0.6148, 0.8547], ["O", 0.9261, 0.9618, 0.9634], ["O", 0.5982, 0.7916, 0.7675], ["O", 0.4613, 0.0364, 0.6669], ["Sc", 0.5138, 0.3292, 0.9413], ["O", 0.0271, 0.0098, 0.8688], ["Ge", 0.4939, 0.8022, 0.6322], ["Ge", 0.9013, 0.0299, 0.7003], ["O", 0.5234, 0.7021, 0.8212], ["O", 0.9196, 0.4081, 0.8664], ["O", 0.4379, 0.6159, 0.9266], ["O", 0.0031, 0.5353, 0.6137], ["O", 0.9734, 0.5901, 0.9176], ["O", 0.1504, 0.6554, 0.6585], ["Ge", 0.7953, 0.2424, 0.8518], ["O", 0.0733, 0.4848, 0.7561], ["Ge", 0.2717, 0.272, 0.6466], ["Ge", 0.329, 0.0505, 0.6829], ["O", 0.9849, 0.9854, 0.6173], ["O", 0.8532, 0.1543, 0.6181], ["O", 0.1415, 0.4563, 0.9145], ["O", 0.7674, 0.4396, 0.6563], ["O", 0.3475, 0.201, 0.6673], ["Ge", 0.0598, 0.0038, 0.9048], ["Sc", 0.6623, 0.6566, 0.9354], ["O", 0.9001, 0.4393, 0.7064], ["O", 0.3391, 0.3512, 0.9124], ["Ge", 0.8355, 0.0048, 0.9378], ["Ge", 0.6885, 0.7873, 0.7384], ["Sc", 0.4856, 0.6033, 0.6827], ["O", 0.5697, 0.6556, 0.7181], ["O", 0.8695, 0.2145, 0.772], ["O", 0.5392, 0.9787, 0.6205], ["Ge", 0.9257, 0.0736, 0.6374], ["O", 0.1803, 0.4136, 0.6183], ["O", 0.6543, 0.4889, 0.9135], ["Ge", 0.0379, 0.348, 0.7806], ["O", 0.7484, 0.8432, 0.9202], ["O", 0.3254, 0.6886, 0.6162], ["Ge", 0.0666, 0.5365, 0.7218], ["Sc", 0.1175, 0.9001, 0.7252], ["O", 0.8113, 0.1366, 0.962], ["O", 0.8178, 0.8343, 0.8053], ["O", 0.1487, 0.2774, 0.774], ["O", 0.9896, 0.1065, 0.9171], ["O", 0.4462, 0.0803, 0.8249], ["O", 0.6728, 0.3097, 0.9637], ["O", 0.3105, 0.0451, 0.7183], ["Ge", 0.4614, 0.7739, 0.9444], ["O", 0.9954, 0.2158, 0.7054], ["O", 0.2164, 0.3574, 0.9618], ["O", 0.8228, 0.7517, 0.7485], ["O", 0.5854, 0.2377, 0.617], ["Sc", 0.1368, 0.6811, 0.7794], ["O", 0.1513, 0.8339, 0.958], ["Ge", 0.2812, 0.4525, 0.9323], ["O", 0.0954, 0.4776, 0.8065], ["Sc", 0.1042, 0.4474, 0.849], ["Sc", 0.7681, 0.4228, 0.8962], ["O", 0.7615, 0.2728, 0.8175], ["O", 0.7189, 0.5594, 0.6097], ["O", 0.6091, 0.7968, 0.9637], ["Ge", 0.4026, 0.0521, 0.79], ["O", 0.4315, 0.8644, 0.9179], ["O", 0.6534, 0.2858, 0.8645], ["O", 0.9738, 0.8219, 0.9111], ["Ge", 0.1661, 0.1344, 0.7848], ["O", 0.0153, 0.3873, 0.6593], ["O", 0.5493, 0.1836, 0.9206], ["O", 0.7349, 0.193, 0.6666], ["O", 0.6947, 0.044, 0.9194], ["O", 0.5637, 0.8125, 0.8757], ["O", 0.1837, 0.8675, 0.6186], ["O", 0.9236, 0.7295, 0.6512], ["O", 0.1963, 0.3193, 0.8604], ["O", 0.5666, 0.1154, 0.7734], ["O", 0.4761, 0.7604, 0.6661], ["O", 0.8281, 0.9891, 0.6666], ["O", 0.8318, 0.3182, 0.9217], ["Ge", 0.1167, 0.3454, 0.6833], ["O", 0.4821, 0.5297, 0.8653], ["Ge", 0.9993, 0.4535, 0.9318], ["O", 0.3151, 0.696, 0.965], ["O", 0.5373, 0.4945, 0.9633], ["Ge", 0.3607, 0.3633, 0.8762], ["Ge", 0.1391, 0.5371, 0.6321], ["O", 0.1697, 0.8927, 0.677], ["Ge", 0.6555, 0.83, 0.8017], ["O", 0.2875, 0.876, 0.7825], ["Ge", 0.6741, 0.1651, 0.9438], ["Ge", 0.9944, 0.7354, 0.939], ["Ge", 0.0602, 0.148, 0.8482], ["Ge", 0.5755, 0.965, 0.89], ["O", 0.1112, 0.0938, 0.8185], ["O", 0.09, 0.1929, 0.6555], ["O", 0.2947, 0.4119, 0.6698], ["O", 0.9607, 0.2254, 0.8386], ["Ge", 0.7152, 0.1465, 0.7921], ["O", 0.9818, 0.7052, 0.7885], ["O", 0.7156, 0.0777, 0.8659], ["O", 0.3295, 0.2844, 0.6132], ["O", 0.0123, 0.9676, 0.7062], ["O", 0.0259, 0.496, 0.9654], ["O", 0.1093, 0.7047, 0.733], ["Sc", 0.353, 0.0091, 0.9336], ["Ge", 0.4799, 0.1492, 0.8583], ["Ge", 0.854, 0.3697, 0.6729], ["O", 0.6174, 0.5791, 0.6612], ["O", 0.1847, 0.4998, 0.7045], ["Ge", 0.7578, 0.5852, 0.6451], ["O", 0.062, 0.9721, 0.7662], ["O", 0.3341, 0.1616, 0.7799], ["Ge", 0.4581, 0.6716, 0.8554], ["O", 0.6205, 0.7821, 0.6151], ["O", 0.361, 0.1584, 0.9611], ["O", 0.5198, 0.0144, 0.9626], ["O", 0.2309, 0.0483, 0.9106], ["O", 0.3791, 0.2288, 0.8627], ["Ge", 0.5933, 0.1342, 0.6431], ["O", 0.6859, 0.9955, 0.8093], ["Ge", 0.9149, 0.8109, 0.7799], ["O", 0.4427, 0.0037, 0.878], ["O", 0.7615, 0.9549, 0.7233], ["O", 0.8419, 0.6685, 0.9598], ["Ge", 0.1008, 0.7793, 0.6485]]}, "definitions": "The barrier for holes is the channel's valence edge less the insulator's, and that for electrons is the insulator's conduction edge less the channel's. By our own rule, the glass's valence edge passes over one filled level for every 20 anions, which in oxides usually puts it 0.2 to 0.7 eV under the highest, and with nitrogen can put it further. Its conduction edge passes over up to as many empty levels that are spread over fewer than ten atoms.", "run_times": ["r²SCAN and HSE06 on the channel's crystal (4 atoms): 11 s on 16 vCPUs (Intel Xeon).", "melt, quench and vibrations of the glass with PET-MAD, 6 runs (116 atoms): 2,376 to 3,223 s each on 4 vCPUs (AMD EPYC).", "r²SCAN relaxation of the glass in the DFT code, 6 runs (116 atoms): 226 to 711 s each on 16 vCPUs (AMD EPYC, Intel Xeon).", "levels of the glass in the DFT code, once with HSE06 and twice with dielectric-dependent PBE0, 6 runs (116 atoms): 438 to 780 s each on 16 vCPUs (AMD EPYC).", "melt and quench of the insulator on the channel with PET-MAD, 10 runs (293 atoms): 1,274 to 1,779 s each on 16 vCPUs (AMD EPYC).", "r²SCAN relaxation of the stack in the DFT code, 10 runs (383 atoms): 318 to 1,146 s each on 16 vCPUs (AMD EPYC)."]}